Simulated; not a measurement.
{"formula": "CuInZrSeS2", "space_group": "Cmcm", "property": "elastic stiffness", "method": {"name": "r²SCAN, from the stresses under strains of about 1% with the atoms relaxed, at 0 K", "program": "dft", "known_error": "In our tests of r²SCAN on semiconductors and insulators without moments, the bulk modulus was typically 6% from the measured one (167 crystals), and the shear modulus 4%, mostly too high (57)."}, "notes": ["The constants are the independent ones, in Voigt's notation, with x along a and y in the plane of a and b.", "The remaining notes are on the crystal's structure and ground state.", "r²SCAN puts Cu's and Ag's filled d levels too high, so such a compound's gap is typically 0.6 to 1.1 eV too narrow, and can close."], "structure": {"cell": {"a": 3.74, "b": 14.302, "c": 10.024}, "sites": [["Cu", "4c", 0, 0.464, 0.25], ["In", "4c", 0, 0.7577, 0.25], ["Zr", "4a", 0, 0, 0], ["Se", "4c", 0, 0.0745, 0.25], ["S", "8f", 0, 0.3806, 0.0572]], "relaxed_in": "r²SCAN", "starting_structure": "a calculated one from the Open Quantum Materials Database"}, "values": {"bulk_modulus_GPa": null, "shear_modulus_GPa": null, "young_modulus_GPa": null, "poisson_ratio": null, "elastically_stable": false, "elastic_constants_GPa": {"C11": 110, "C12": 19.0, "C13": 14.3, "C22": 44.5, "C23": 15.7, "C33": 123, "C44": -5.8, "C55": 32.1, "C66": 16.5}, "density_g_per_cm3": 5.11}, "ground_state": {"method": "r²SCAN", "program": "dft", "energy_above_hull_meV_per_atom": 82, "magnetic_order": "none"}, "notes_on_the_results": {"notes": ["The crystal is mechanically unstable, and has no moduli: the strain ε₄ lowers its energy."]}, "run_times": {"this_property": ["r²SCAN relaxation in a fixed cell for the elastic constants, 7 runs (12 atoms, 180 k-points): from 13 s (1 step) to 41 s (6 steps) on 16 vCPUs (AMD EPYC), summing to 3.5 min.", "r²SCAN single point for the elastic constants (12 atoms, 180 k-points): 23 s on 4 vCPUs (AMD EPYC).", "Together these used 58 vCPU-minutes."]}}